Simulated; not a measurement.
{"material": "amorphous Si₀.₇Hf₀.₃O₁.₇₁N₀.₁₉ on Si", "family": "amorphous insulators on silicon, germanium and other cubic channels", "design": {"channel": "Si", "host": "Si", "guest": "Hf", "share": 0.3, "nitrogen": 0.1}, "what": "one periodic stack of amorphous Si₀.₇Hf₀.₃O₁.₇₁N₀.₁₉ and Si(001), with two interfaces", "formula": "Hf13N10O87Si118", "method": "A stack is periodic, with two abrupt interfaces on Si(001), and has no native oxide, interlayer, hydrogen or fixed charge. The insulator has just enough extra anions to take the electrons of the faces' cut bonds. The insulator was melted and quenched between the faces by the learned potential PET-MAD, with every mass set to 25 u, under restraints that keep the channel whole, its back bonds free of anions, the anions apart and the film unpolarised. Then r²SCAN relaxed it for up to about eight steps at one k-point, with the channel's inner planes held, and lined up the two sides by the potentials at their atoms. The insulator's edges are medians over 6 cells of the glass alone, which PET-MAD quenched and r²SCAN relaxed. They are from PBE0 with 1/ε∞ of exact exchange, in one snapshot of PET-MAD's zero-point and 300 K vibrations. The channel's edges are HSE06's at r²SCAN's lattice, with the valence edge raised as spin–orbit coupling raises r²SCAN's. The code is our DFT code, but for the channel's lattice and spin–orbit shift and the glass's ε∞, which are VASP's.", "check_against_measurements": {"summary": "This method failed its check, against internal photoemission from one group on 12 channels and photoemission from seven groups on silicon. Between channels, a change in the insulator's conduction edge over the channel's valence edge was 0.68 eV off (root mean square), where 0.5 was allowed and predicting no change gives 0.70. A change of insulator was 0.69 eV off for electrons, against 0.64, and 0.87 for holes, against 0.92. Without silica, both were about twice as far off as predicting no change. Against internal photoemission, the conduction edges of insulators other than silica lay 0.5 eV too low on silicon, on average, and 0.5 eV too high on germanium. Barriers for holes were 0.7 eV too high on average, and Al₂O₃'s and HfO₂'s on silicon 0.9 to 2.3 eV too high. Nine of the alloy channels weren't compared, SiGe among them. The channel's gap, which the barrier for electrons subtracts, is unchecked, as are the density, the permittivity and the bonds.", "properties": {}}, "caveats": ["The potential feels no long-range field, and it sets where the ions near the interface end up, and so the interface's dipole. Melting eight pairs again in r²SCAN moved their mean barriers by up to 0.7 eV, and the standard errors leave that out.", "A stack has a gap if r²SCAN gives it over 0.3 eV at its one k-point. The others are averaged in, and the mean is unsound if they are the majority.", "By our own rule, a cell is partly crystallised if its cations' strongest Bragg peak is over half a perfect crystal's. Glassy ones have 0.15 to 0.4 of it, and some lie between.", "The hybrid's gaps of these glasses can miss those of real films by about 2 eV either way. Silica's is 9.9 eV against a measured 8.9 (Afanas'ev and Stesmans, 2000)."], "against_photoemission": "This very pair wasn't compared. In the check's Si₀.₆Hf₀.₄O₂ on Si, the insulator's conduction edge over the channel's valence edge is 0.28 eV above one group's measured value, and the barrier for holes is 1.22 eV above one group's measured value. Nitrogen moves the valence edge, and this design may miss by another amount.", "this_stack": {"electron_barrier_ev": 2.646, "hole_barrier_ev": 3.826, "r2scan_gap_at_one_k_point_ev": 1.177}, "mean_of_all_stacks": {"electron_barrier_ev": 2.435, "hole_barrier_ev": 4.039, "percent_with_a_gap": 90.0}, "partly_crystallised": false, "strongest_bragg_peak_of_the_cations": 0.17, "mean_atom_of_the_channel_faces": {"bonds_to_insulator_anions": 2.0, "bonds_to_insulator_cations": 0.0, "bonds_along_the_face": 0.0, "share_with_under_four_bonds": 0.0}, "largest_force_left_ev_angstrom": 0.121, "quench_ps": 13.8, "structure_from_learned_potential": {"lattice_angstrom": [[10.88, 0.0, 0.0], [0.0, 10.88, 0.0], [0.0, 0.0, 32.023]], "sites_fractional": [["Si", 0.9612, 0.9944, 0.4247], ["Si", 0.2322, 0.2041, 0.4372], ["Si", 0.973, 0.4701, 0.4299], ["Si", 0.272, 0.7792, 0.4236], ["Si", 0.478, 0.9823, 0.4288], ["Si", 0.7683, 0.2657, 0.4179], ["Si", 0.5201, 0.5067, 0.4247], ["Si", 0.7785, 0.7639, 0.422], ["Si", 0.1247, 0.3603, 0.3912], ["Si", 0.3663, 0.1162, 0.3855], ["Si", 0.1228, 0.8861, 0.3851], ["Si", 0.3748, 0.6236, 0.3852], ["Si", 0.6192, 0.3706, 0.3801], ["Si", 0.8766, 0.1308, 0.3764], ["Si", 0.6224, 0.8728, 0.3858], ["Si", 0.8817, 0.6158, 0.3827], ["Si", 0.0083, 0.2548, 0.3395], ["Si", 0.2471, 0.9997, 0.3397], ["Si", 0.004, 0.7502, 0.3415], ["Si", 0.2465, 0.4941, 0.3443], ["Si", 0.492, 0.2434, 0.3409], ["Si", 0.7445, 0.9977, 0.3401], ["Si", 0.499, 0.7486, 0.3412], ["Si", 0.7494, 0.4985, 0.3397], ["Si", 0.125, 0.125, 0.2973], ["Si", 0.375, 0.375, 0.2973], ["Si", 0.125, 0.625, 0.2973], ["Si", 0.375, 0.875, 0.2973], ["Si", 0.625, 0.125, 0.2973], ["Si", 0.875, 0.375, 0.2973], ["Si", 0.625, 0.625, 0.2973], ["Si", 0.875, 0.875, 0.2973], ["Si", 0.0, 0.0, 0.2548], ["Si", 0.25, 0.25, 0.2548], ["Si", 0.0, 0.5, 0.2548], ["Si", 0.25, 0.75, 0.2548], ["Si", 0.5, 0.0, 0.2548], ["Si", 0.75, 0.25, 0.2548], ["Si", 0.5, 0.5, 0.2548], ["Si", 0.75, 0.75, 0.2548], ["Si", 0.125, 0.375, 0.2123], ["Si", 0.375, 0.125, 0.2123], ["Si", 0.125, 0.875, 0.2123], ["Si", 0.375, 0.625, 0.2123], ["Si", 0.625, 0.375, 0.2123], ["Si", 0.875, 0.125, 0.2123], ["Si", 0.625, 0.875, 0.2123], ["Si", 0.875, 0.625, 0.2123], ["Si", 0.0, 0.25, 0.1699], ["Si", 0.25, 0.0, 0.1699], ["Si", 0.0, 0.75, 0.1699], ["Si", 0.25, 0.5, 0.1699], ["Si", 0.5, 0.25, 0.1699], ["Si", 0.75, 0.0, 0.1699], ["Si", 0.5, 0.75, 0.1699], ["Si", 0.75, 0.5, 0.1699], ["Si", 0.125, 0.125, 0.1274], ["Si", 0.375, 0.375, 0.1274], ["Si", 0.125, 0.625, 0.1274], ["Si", 0.375, 0.875, 0.1274], ["Si", 0.625, 0.125, 0.1274], ["Si", 0.875, 0.375, 0.1274], ["Si", 0.625, 0.625, 0.1274], ["Si", 0.875, 0.875, 0.1274], ["Si", 0.9892, 0.0073, 0.0862], ["Si", 0.2437, 0.2592, 0.0855], ["Si", 0.0025, 0.5038, 0.0806], ["Si", 0.2557, 0.7457, 0.084], ["Si", 0.4957, 0.0002, 0.0857], ["Si", 0.7521, 0.2524, 0.0852], ["Si", 0.4933, 0.5078, 0.0857], ["Si", 0.7491, 0.755, 0.0828], ["Si", 0.134, 0.3794, 0.0356], ["Si", 0.3718, 0.1341, 0.0468], ["Si", 0.1264, 0.884, 0.0508], ["Si", 0.3838, 0.6288, 0.0361], ["Si", 0.625, 0.3855, 0.0476], ["Si", 0.8701, 0.1305, 0.0391], ["Si", 0.6162, 0.8812, 0.0405], ["Si", 0.88, 0.6375, 0.0379], ["Si", 0.029, 0.2231, 0.9975], ["Si", 0.2331, 0.019, 0.0086], ["Si", 0.0114, 0.784, 0.0017], ["Si", 0.2971, 0.4734, 0.9912], ["Si", 0.4976, 0.2615, 0.0077], ["Si", 0.6975, 0.0468, 0.0011], ["Si", 0.5351, 0.7307, 0.9921], ["Si", 0.7318, 0.5156, 0.0026], ["N", 0.4955, 0.7754, 0.9428], ["O", 0.6521, 0.9813, 0.87], ["Hf", 0.2536, 0.2574, 0.7428], ["Si", 0.8716, 0.3732, 0.9311], ["O", 0.1454, 0.4195, 0.8311], ["Si", 0.5327, 0.9477, 0.8411], ["Si", 0.7223, 0.0532, 0.6405], ["O", 0.3112, 0.0702, 0.7381], ["O", 0.7697, 0.4196, 0.9653], ["O", 0.7326, 0.523, 0.514], ["O", 0.501, 0.9271, 0.5394], ["Si", 0.4199, 0.043, 0.7038], ["O", 0.8553, 0.2418, 0.5218], ["Hf", 0.2132, 0.9928, 0.5799], ["N", 0.939, 0.0361, 0.4779], ["Si", 0.2928, 0.3646, 0.6469], ["Hf", 0.4973, 0.7782, 0.755], ["Si", 0.4883, 0.7794, 0.542], ["O", 0.9688, 0.281, 0.955], ["O", 0.6781, 0.7589, 0.7416], ["O", 0.0415, 0.5475, 0.7712], ["O", 0.4861, 0.4468, 0.4702], ["O", 0.1025, 0.7017, 0.9712], ["O", 0.3095, 0.8538, 0.6001], ["O", 0.3494, 0.7429, 0.5305], ["O", 0.8431, 0.0723, 0.6103], ["O", 0.7208, 0.6979, 0.8668], ["O", 0.7138, 0.0388, 0.5206], ["Si", 0.0616, 0.3763, 0.5902], ["O", 0.5502, 0.7415, 0.5862], ["Si", 0.1777, 0.6759, 0.9291], ["Si", 0.3802, 0.8799, 0.9376], ["Si", 0.3682, 0.3914, 0.4937], ["O", 0.7689, 0.9928, 0.6844], ["O", 0.5154, 0.053, 0.4721], ["O", 0.9333, 0.451, 0.5818], ["O", 0.2622, 0.1759, 0.8771], ["O", 0.4647, 0.7821, 0.659], ["Hf", 0.807, 0.8189, 0.6973], ["Si", 0.414, 0.2394, 0.5718], ["N", 0.0859, 0.0036, 0.6297], ["O", 0.7046, 0.7456, 0.6533], ["O", 0.0927, 0.3279, 0.7546], ["O", 0.8833, 0.9833, 0.8965], ["O", 0.6367, 0.6207, 0.9856], ["O", 0.5033, 0.2218, 0.9006], ["O", 0.2417, 0.2696, 0.6819], ["Si", 0.0869, 0.9053, 0.6732], ["O", 0.8332, 0.8969, 0.8221], ["O", 0.3425, 0.4851, 0.6727], ["O", 0.5648, 0.6597, 0.8089], ["O", 0.2, 0.7301, 0.4647], ["O", 0.8564, 0.7626, 0.9302], ["Si", 0.8952, 0.2493, 0.8495], ["O", 0.6565, 0.1893, 0.6437], ["O", 0.1817, 0.4146, 0.6175], ["O", 0.5621, 0.5087, 0.9007], ["O", 0.6196, 0.4027, 0.8171], ["Hf", 0.8787, 0.4211, 0.5228], ["Si", 0.5365, 0.2635, 0.6612], ["O", 0.3975, 0.0132, 0.9166], ["N", 0.0044, 0.5029, 0.4809], ["O", 0.3316, 0.8379, 0.7853], ["O", 0.4869, 0.1727, 0.6986], ["O", 0.622, 0.9529, 0.6223], ["O", 0.942, 0.4978, 0.9168], ["O", 0.1601, 0.1148, 0.4715], ["Si", 0.5643, 0.0479, 0.5202], ["O", 0.2618, 0.4932, 0.4887], ["N", 0.1577, 0.9088, 0.5231], ["O", 0.1717, 0.9657, 0.8429], ["O", 0.2967, 0.1481, 0.57], ["O", 0.8985, 0.7478, 0.7538], ["Si", 0.0751, 0.0318, 0.5045], ["Si", 0.0481, 0.4113, 0.7924], ["O", 0.2154, 0.8199, 0.6743], ["O", 0.0199, 0.2445, 0.6093], ["O", 0.042, 0.0841, 0.5534], ["Si", 0.1311, 0.5144, 0.5112], ["O", 0.1354, 0.1179, 0.9864], ["Si", 0.8129, 0.1221, 0.4952], ["O", 0.5556, 0.3928, 0.6874], ["O", 0.3131, 0.9189, 0.9814], ["O", 0.3621, 0.0021, 0.6593], ["N", 0.353, 0.6136, 0.8462], ["Hf", 0.6094, 0.3525, 0.8754], ["O", 0.591, 0.8896, 0.7996], ["O", 0.9239, 0.3544, 0.8142], ["O", 0.567, 0.705, 0.5083], ["O", 0.8739, 0.877, 0.4195], ["O", 0.5976, 0.1572, 0.9886], ["O", 0.6336, 0.5956, 0.4395], ["O", 0.2557, 0.5398, 0.9413], ["Si", 0.3387, 0.8559, 0.6489], ["O", 0.7794, 0.7355, 0.4728], ["O", 0.9609, 0.9083, 0.9766], ["Hf", 0.7452, 0.7506, 0.8019], ["Si", 0.5893, 0.8057, 0.6296], ["O", 0.1812, 0.1389, 0.796], ["Hf", 0.1918, 0.958, 0.7721], ["O", 0.4447, 0.84, 0.8619], ["Hf", 0.2657, 0.4708, 0.8715], ["O", 0.9055, 0.6533, 0.823], ["O", 0.7307, 0.1757, 0.4565], ["Si", 0.8574, 0.908, 0.9394], ["N", 0.8037, 0.3106, 0.8887], ["Hf", 0.5441, 0.6775, 0.8795], ["Si", 0.1564, 0.118, 0.8461], ["O", 0.528, 0.1639, 0.5501], ["Si", 0.7955, 0.0002, 0.8552], ["O", 0.3784, 0.874, 0.4411], ["Hf", 0.2511, 0.7736, 0.8451], ["O", 0.4002, 0.362, 0.9822], ["O", 0.2674, 0.7951, 0.9154], ["O", 0.1341, 0.6469, 0.5353], ["O", 0.4476, 0.0697, 0.8383], ["O", 0.1126, 0.3905, 0.5415], ["Si", 0.9876, 0.1003, 0.6034], ["O", 0.0294, 0.1835, 0.8613], ["O", 0.4019, 0.3783, 0.8485], ["O", 0.3942, 0.3597, 0.542], ["N", 0.1095, 0.6647, 0.8822], ["O", 0.4709, 0.5962, 0.7357], ["O", 0.1121, 0.7752, 0.7962], ["Si", 0.2099, 0.7631, 0.5143], ["Hf", 0.9133, 0.6498, 0.8865], ["Si", 0.6782, 0.6345, 0.4868], ["O", 0.4967, 0.932, 0.7225], ["O", 0.9704, 0.8146, 0.6711], ["O", 0.7374, 0.9752, 0.9585], ["Si", 0.44, 0.4664, 0.7109], ["N", 0.3849, 0.3857, 0.7534], ["O", 0.0891, 0.9621, 0.7213], ["O", 0.856, 0.3725, 0.44], ["N", 0.4242, 0.2922, 0.6232], ["Si", 0.9998, 0.6839, 0.7837], ["Si", 0.4038, 0.1267, 0.8836], ["O", 0.8126, 0.1335, 0.8333], ["O", 0.329, 0.2713, 0.468], ["Hf", 0.4683, 0.489, 0.801]]}, "structure_after_r2scan": {"lattice_angstrom": [[10.88, 0.0, 0.0], [0.0, 10.88, 0.0], [0.0, 0.0, 32.023]], "sites_fractional": [["Si", 0.9634, 0.9938, 0.4225], ["Si", 0.2357, 0.2023, 0.436], ["Si", 0.972, 0.468, 0.4289], ["Si", 0.2727, 0.7775, 0.4222], ["Si", 0.4784, 0.9794, 0.4273], ["Si", 0.769, 0.2636, 0.4161], ["Si", 0.5216, 0.5062, 0.4243], ["Si", 0.7809, 0.7632, 0.4203], ["Si", 0.1255, 0.358, 0.3915], ["Si", 0.3672, 0.1143, 0.3846], ["Si", 0.1241, 0.8848, 0.3842], ["Si", 0.3759, 0.6223, 0.3848], ["Si", 0.6174, 0.3682, 0.3799], ["Si", 0.8776, 0.1303, 0.3749], ["Si", 0.623, 0.8713, 0.3855], ["Si", 0.8821, 0.6142, 0.382], ["Si", 0.0091, 0.2555, 0.3388], ["Si", 0.2473, 0.9987, 0.3389], ["Si", 0.0033, 0.7498, 0.341], ["Si", 0.2472, 0.4926, 0.3439], ["Si", 0.4911, 0.2428, 0.3402], ["Si", 0.7441, 0.9964, 0.3395], ["Si", 0.4994, 0.7483, 0.3407], ["Si", 0.7484, 0.4973, 0.3395], ["Si", 0.125, 0.125, 0.2973], ["Si", 0.375, 0.375, 0.2973], ["Si", 0.125, 0.625, 0.2973], ["Si", 0.375, 0.875, 0.2973], ["Si", 0.625, 0.125, 0.2973], ["Si", 0.875, 0.375, 0.2973], ["Si", 0.625, 0.625, 0.2973], ["Si", 0.875, 0.875, 0.2973], ["Si", 0.0, 0.0, 0.2548], ["Si", 0.25, 0.25, 0.2548], ["Si", 0.0, 0.5, 0.2548], ["Si", 0.25, 0.75, 0.2548], ["Si", 0.5, 0.0, 0.2548], ["Si", 0.75, 0.25, 0.2548], ["Si", 0.5, 0.5, 0.2548], ["Si", 0.75, 0.75, 0.2548], ["Si", 0.125, 0.375, 0.2123], ["Si", 0.375, 0.125, 0.2123], ["Si", 0.125, 0.875, 0.2123], ["Si", 0.375, 0.625, 0.2123], ["Si", 0.625, 0.375, 0.2123], ["Si", 0.875, 0.125, 0.2123], ["Si", 0.625, 0.875, 0.2123], ["Si", 0.875, 0.625, 0.2123], ["Si", 0.0, 0.25, 0.1699], ["Si", 0.25, 0.0, 0.1699], ["Si", 0.0, 0.75, 0.1699], ["Si", 0.25, 0.5, 0.1699], ["Si", 0.5, 0.25, 0.1699], ["Si", 0.75, 0.0, 0.1699], ["Si", 0.5, 0.75, 0.1699], ["Si", 0.75, 0.5, 0.1699], ["Si", 0.125, 0.125, 0.1274], ["Si", 0.375, 0.375, 0.1274], ["Si", 0.125, 0.625, 0.1274], ["Si", 0.375, 0.875, 0.1274], ["Si", 0.625, 0.125, 0.1274], ["Si", 0.875, 0.375, 0.1274], ["Si", 0.625, 0.625, 0.1274], ["Si", 0.875, 0.875, 0.1274], ["Si", 0.9896, 0.0064, 0.0859], ["Si", 0.2456, 0.2574, 0.0853], ["Si", 0.0035, 0.5032, 0.0804], ["Si", 0.2562, 0.7447, 0.0838], ["Si", 0.4967, 0.9985, 0.0854], ["Si", 0.7531, 0.2514, 0.0849], ["Si", 0.4949, 0.5058, 0.0854], ["Si", 0.75, 0.7541, 0.0825], ["Si", 0.1342, 0.3768, 0.0352], ["Si", 0.3725, 0.1317, 0.0463], ["Si", 0.1269, 0.8828, 0.0503], ["Si", 0.3843, 0.6264, 0.0354], ["Si", 0.6261, 0.3835, 0.047], ["Si", 0.8704, 0.1291, 0.0382], ["Si", 0.6167, 0.879, 0.0396], ["Si", 0.8804, 0.6357, 0.0372], ["Si", 0.0301, 0.2209, 0.9969], ["Si", 0.2325, 0.0182, 0.0079], ["Si", 0.012, 0.7827, 0.0013], ["Si", 0.2991, 0.4683, 0.9916], ["Si", 0.4989, 0.2588, 0.0072], ["Si", 0.6979, 0.0448, 0.0002], ["Si", 0.5362, 0.7264, 0.9916], ["Si", 0.7324, 0.5129, 0.0016], ["N", 0.4954, 0.7709, 0.9419], ["O", 0.6514, 0.9744, 0.8686], ["Hf", 0.2536, 0.2466, 0.7423], ["Si", 0.8726, 0.3688, 0.9305], ["O", 0.1375, 0.4211, 0.83], ["Si", 0.5319, 0.9405, 0.8398], ["Si", 0.7215, 0.0444, 0.6392], ["O", 0.3102, 0.0584, 0.7367], ["O", 0.7692, 0.4158, 0.964], ["O", 0.7388, 0.5227, 0.5131], ["O", 0.5027, 0.9228, 0.5375], ["Si", 0.4184, 0.0301, 0.7025], ["O", 0.857, 0.2394, 0.5201], ["Hf", 0.2135, 0.986, 0.5786], ["N", 0.9427, 0.0357, 0.4758], ["Si", 0.2943, 0.3545, 0.6463], ["Hf", 0.4956, 0.7664, 0.755], ["Si", 0.4909, 0.775, 0.5396], ["O", 0.9717, 0.2781, 0.9536], ["O", 0.6764, 0.7511, 0.7409], ["O", 0.0328, 0.5389, 0.7677], ["O", 0.486, 0.4496, 0.4701], ["O", 0.1021, 0.6998, 0.9704], ["O", 0.3049, 0.8445, 0.5981], ["O", 0.3523, 0.7375, 0.528], ["O", 0.8416, 0.063, 0.6086], ["O", 0.7202, 0.6914, 0.8657], ["O", 0.716, 0.0353, 0.5186], ["Si", 0.0593, 0.3693, 0.5906], ["O", 0.5524, 0.7354, 0.5837], ["Si", 0.1787, 0.671, 0.9291], ["Si", 0.3797, 0.8749, 0.9373], ["Si", 0.3697, 0.3876, 0.4928], ["O", 0.7676, 0.9836, 0.683], ["O", 0.5173, 0.0501, 0.4705], ["O", 0.9316, 0.4456, 0.584], ["O", 0.2601, 0.1649, 0.8754], ["O", 0.4622, 0.7717, 0.6557], ["Hf", 0.8044, 0.8101, 0.6964], ["Si", 0.415, 0.2325, 0.5705], ["N", 0.0843, 0.9938, 0.6282], ["O", 0.7031, 0.7384, 0.6518], ["O", 0.0951, 0.3208, 0.7539], ["O", 0.8833, 0.9811, 0.8951], ["O", 0.6388, 0.6176, 0.9831], ["O", 0.5012, 0.2153, 0.8982], ["O", 0.2434, 0.2594, 0.6812], ["Si", 0.0844, 0.8957, 0.6718], ["O", 0.8325, 0.8921, 0.8207], ["O", 0.3434, 0.4751, 0.6719], ["O", 0.5653, 0.6495, 0.8081], ["O", 0.2005, 0.7257, 0.463], ["O", 0.8571, 0.7614, 0.9283], ["Si", 0.8935, 0.2433, 0.848], ["O", 0.6572, 0.1812, 0.6422], ["O", 0.1834, 0.4033, 0.6164], ["O", 0.5592, 0.5025, 0.8989], ["O", 0.6149, 0.3894, 0.8177], ["Hf", 0.8821, 0.4182, 0.5239], ["Si", 0.5365, 0.2523, 0.6604], ["O", 0.3987, 0.0052, 0.9144], ["N", 0.0029, 0.4995, 0.4801], ["O", 0.3307, 0.831, 0.7839], ["O", 0.4883, 0.1583, 0.6969], ["O", 0.6204, 0.9456, 0.6207], ["O", 0.9408, 0.4939, 0.9155], ["O", 0.1648, 0.1128, 0.4708], ["Si", 0.5665, 0.0439, 0.5186], ["O", 0.2589, 0.4844, 0.4877], ["N", 0.1607, 0.9049, 0.5212], ["O", 0.1654, 0.9568, 0.8413], ["O", 0.2981, 0.1406, 0.5682], ["O", 0.8971, 0.7422, 0.7529], ["Si", 0.0776, 0.0285, 0.503], ["Si", 0.0442, 0.4051, 0.7906], ["O", 0.2127, 0.8098, 0.6726], ["O", 0.0184, 0.2356, 0.6081], ["O", 0.0417, 0.0761, 0.5524], ["Si", 0.1295, 0.5103, 0.5102], ["O", 0.1356, 0.1156, 0.9845], ["Si", 0.8152, 0.1195, 0.4934], ["O", 0.5545, 0.3804, 0.6872], ["O", 0.3104, 0.9179, 0.9799], ["O", 0.3601, 0.9913, 0.6576], ["N", 0.352, 0.6081, 0.8445], ["Hf", 0.611, 0.3454, 0.8758], ["O", 0.59, 0.8815, 0.7984], ["O", 0.9199, 0.3453, 0.8114], ["O", 0.5706, 0.7036, 0.5054], ["O", 0.8748, 0.8773, 0.4173], ["O", 0.5982, 0.1554, 0.9866], ["O", 0.6392, 0.5909, 0.4383], ["O", 0.2564, 0.5355, 0.941], ["Si", 0.3357, 0.8453, 0.647], ["O", 0.7843, 0.7342, 0.4709], ["O", 0.9627, 0.9057, 0.9751], ["Hf", 0.7446, 0.7441, 0.8012], ["Si", 0.5883, 0.7979, 0.6277], ["O", 0.182, 0.1297, 0.7946], ["Hf", 0.1897, 0.9479, 0.7709], ["O", 0.4442, 0.8327, 0.8602], ["Hf", 0.2583, 0.4702, 0.8708], ["O", 0.9068, 0.6477, 0.8223], ["O", 0.7335, 0.1715, 0.4545], ["Si", 0.8581, 0.9066, 0.9384], ["N", 0.8055, 0.3057, 0.8877], ["Hf", 0.5435, 0.6725, 0.8795], ["Si", 0.154, 0.1089, 0.8446], ["O", 0.53, 0.1595, 0.5486], ["Si", 0.7947, 0.995, 0.854], ["O", 0.3782, 0.8723, 0.4402], ["Hf", 0.251, 0.7668, 0.8443], ["O", 0.4021, 0.3581, 0.9806], ["O", 0.2682, 0.7896, 0.9145], ["O", 0.1361, 0.6429, 0.534], ["O", 0.4466, 0.0622, 0.8363], ["O", 0.1038, 0.3878, 0.541], ["Si", 0.9864, 0.0913, 0.6022], ["O", 0.0278, 0.1771, 0.8587], ["O", 0.3901, 0.3725, 0.8473], ["O", 0.394, 0.3536, 0.541], ["N", 0.1117, 0.6572, 0.8817], ["O", 0.4713, 0.5856, 0.7347], ["O", 0.1129, 0.7636, 0.7944], ["Si", 0.2119, 0.7584, 0.5126], ["Hf", 0.9147, 0.646, 0.8857], ["Si", 0.6839, 0.6326, 0.4853], ["O", 0.4935, 0.9166, 0.7203], ["O", 0.9673, 0.8057, 0.6698], ["O", 0.738, 0.9737, 0.9573], ["Si", 0.4398, 0.4556, 0.7106], ["N", 0.3835, 0.3758, 0.7528], ["O", 0.0875, 0.953, 0.7199], ["O", 0.8556, 0.3708, 0.4377], ["N", 0.4252, 0.283, 0.6221], ["Si", 0.998, 0.6757, 0.7821], ["Si", 0.4022, 0.1188, 0.8817], ["O", 0.8089, 0.1288, 0.832], ["O", 0.3371, 0.268, 0.4657], ["Hf", 0.4647, 0.4788, 0.8015]]}, "definitions": "The barrier for holes is the channel's valence edge less the insulator's, and that for electrons is the insulator's conduction edge less the channel's. By our own rule, the glass's valence edge passes over one filled level for every 20 anions, which in oxides usually puts it 0.2 to 0.7 eV under the highest, and with nitrogen can put it further. Its conduction edge passes over up to as many empty levels that are spread over fewer than ten atoms.", "run_times": ["r²SCAN and HSE06 on the channel's crystal in our DFT code (8 atoms): 26 s on 16 vCPUs (Intel Xeon).", "melt, quench and vibrations of the glass with PET-MAD, 6 runs (116 atoms): 943 to 2,788 s each on 4 vCPUs (AMD EPYC, Intel Xeon).", "r²SCAN relaxation of the glass in our DFT code, 6 runs (116 atoms): 164 to 532 s each on 16 vCPUs (AMD EPYC, Intel Xeon).", "levels of the glass in our DFT code, once with HSE06 and twice with dielectric-dependent PBE0, 6 runs (116 atoms): 365 to 622 s each on 16 vCPUs (AMD EPYC, Intel Xeon).", "melt and quench of the insulator on the channel with PET-MAD, 10 runs (228 atoms): 996 to 1,320 s each on 16 vCPUs (AMD EPYC).", "r²SCAN relaxation of the stack in our DFT code, 10 runs (228 atoms): 113 to 448 s each on 16 vCPUs (Intel Xeon)."]}